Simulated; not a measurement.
{"material": "amorphous Ti₀.₉Sm₀.₁O₁.₁₉N₀.₅₁ on monolayer MoS₂", "family": "amorphous insulators on monolayer channels", "design": {"channel": "MoS2", "host": "Ti", "guest": "Sm", "share": 0.1, "nitrogen": 0.3}, "what": "one cell of amorphous Ti₀.₉Sm₀.₁O₁.₁₉N₀.₅₁", "formula": "Sm4Ti35N20O46", "method": "Quenched from the melt with the learned potential PET-MAD, which also gave the vibrations, and relaxed with its cell in r²SCAN (our DFT code). The gap with vibrations is from one snapshot, so its difference from the gap at rest is noisy. A gap is at Γ. It passes over one filled level for every 20 anions, and up to as many empty ones that are spread over fewer than ten atoms. Our DFT code is version 0.2.0, and VASP is version 6.6.1, in our patched build r10. PET-MAD gives forces in two ways, as the gradient of its energy and by a quicker direct prediction, which needn't agree with it. This cell was quenched with the gradient, and the glasses in the method's own check against measurements with the direct forces. The optical permittivity is from r²SCAN in VASP.", "check_against_measurements": {"summary": "This method failed its check, against 20 barriers for holes by photoemission on MoS₂ and WS₂ of one or more layers. A change of insulator was 1.31 eV off (root mean square), where 0.5 was allowed and predicting no change gives 1.28. The values were 1.0 eV off, and the worst, one each of TiO₂ and ZnO, 2.5 eV. Three changes of channel on silica were 0.95 eV off, against 0.57. Six conduction edges by internal photoemission were from 0.4 eV too low to 1.4 eV too high. These figures are from before hydrogen was tethered to the anions in the melt. The channel's gap, which the barrier for electrons subtracts, is unchecked, as are the density, the permittivity and the bonds.", "properties": {}}, "known_limit": "Where our DFT code holds a lanthanide's 4f shell in the core, it uses pslibrary's PAW files with an added f projector. That projector was set by agreement with VASP, so a repeat in VASP isn't wholly independent.", "caveats": ["The learned potential treated Sm as Y. DFT has Sm with its 4f shell in the core, so the edges leave out any 4f levels.", "By our own rule, a cell is partly crystallised if its cations' strongest Bragg peak is over half a perfect crystal's. Glassy ones have 0.15 to 0.4 of it, and some lie between.", "The hybrid's gaps of these glasses can miss those of real films by about 2 eV either way. Silica's is 9.9 eV against a measured 8.9 (Afanas'ev and Stesmans, 2000)."], "quench_ps": 13.8, "partly_crystallised": false, "density_g_cm3": 4.029, "optical_permittivity_zz": 5.832, "gap_ev": {"r2scan": 2.421, "hse06": 3.327, "dielectric_dependent_pbe0": 3.456, "dielectric_dependent_pbe0_with_vibrations": 3.125}, "cations": {"Sm": {"anions_around": 7.25, "median_bond_angstrom": 2.428}, "Ti": {"anions_around": 5.2, "median_bond_angstrom": 1.945}}, "largest_force_left_ev_angstrom": 0.025, "structure_from_learned_potential": {"lattice_angstrom": [[11.067, 0.0, 0.0], [0.0, 11.067, 0.0], [0.0, 0.0, 11.067]], "sites_fractional": [["O", 0.6764, 0.593, 0.7202], ["O", 0.0607, 0.732, 0.6421], ["O", 0.2291, 0.5311, 0.7582], ["O", 0.2368, 0.5686, 0.2243], ["N", 0.5231, 0.3025, 0.7659], ["N", 0.3209, 0.2446, 0.1831], ["Ti", 0.6498, 0.7586, 0.6761], ["Ti", 0.0461, 0.7855, 0.4778], ["Ti", 0.809, 0.2073, 0.4623], ["O", 0.3071, 0.834, 0.1285], ["Ti", 0.3598, 0.6257, 0.6599], ["O", 0.6139, 0.8462, 0.8023], ["N", 0.225, 0.9201, 0.8922], ["Ti", 0.7518, 0.6308, 0.2122], ["Ti", 0.4226, 0.2737, 0.3075], ["O", 0.8941, 0.0754, 0.164], ["Ti", 0.6416, 0.2001, 0.7027], ["O", 0.0544, 0.9242, 0.0586], ["N", 0.0299, 0.7846, 0.8636], ["O", 0.4142, 0.1486, 0.9922], ["Ti", 0.0531, 0.048, 0.1749], ["Ti", 0.6403, 0.9659, 0.9254], ["Ti", 0.527, 0.7634, 0.4083], ["O", 0.1783, 0.7921, 0.3777], ["N", 0.6519, 0.1239, 0.8606], ["N", 0.8838, 0.565, 0.6026], ["Ti", 0.1795, 0.2529, 0.2813], ["O", 0.2879, 0.2968, 0.4009], ["O", 0.5243, 0.4629, 0.5414], ["N", 0.2637, 0.6378, 0.003], ["Sm", 0.0925, 0.5096, 0.6186], ["O", 0.795, 0.3825, 0.8785], ["O", 0.5747, 0.8828, 0.2863], ["N", 0.8756, 0.7771, 0.4299], ["Ti", 0.36, 0.6751, 0.1555], ["N", 0.9809, 0.3383, 0.667], ["Ti", 0.8537, 0.4299, 0.7106], ["N", 0.0521, 0.6084, 0.4318], ["O", 0.7139, 0.5303, 0.0834], ["Sm", 0.4512, 0.9997, 0.1555], ["N", 0.7582, 0.3672, 0.4024], ["O", 0.5787, 0.132, 0.5649], ["O", 0.9545, 0.5369, 0.8148], ["Ti", 0.872, 0.6069, 0.4422], ["Ti", 0.1006, 0.0662, 0.915], ["Ti", 0.1756, 0.7918, 0.0106], ["Sm", 0.7583, 0.9474, 0.2211], ["N", 0.8179, 0.8171, 0.6725], ["O", 0.9601, 0.1663, 0.8689], ["N", 0.749, 0.0524, 0.4029], ["Ti", 0.3086, 0.5077, 0.903], ["O", 0.4328, 0.9237, 0.4565], ["Ti", 0.1336, 0.8614, 0.7503], ["Ti", 0.2524, 0.2494, 0.0139], ["O", 0.9888, 0.9586, 0.4957], ["O", 0.8345, 0.1325, 0.6229], ["O", 0.9657, 0.4804, 0.0541], ["O", 0.0529, 0.6957, 0.082], ["N", 0.1475, 0.0844, 0.318], ["O", 0.6385, 0.0307, 0.0921], ["O", 0.9478, 0.2324, 0.385], ["O", 0.2104, 0.9228, 0.5747], ["Ti", 0.2141, 0.6316, 0.3803], ["Ti", 0.9067, 0.3674, 0.2793], ["O", 0.2735, 0.5691, 0.525], ["O", 0.4504, 0.5447, 0.7789], ["O", 0.4115, 0.9994, 0.7139], ["O", 0.8089, 0.9303, 0.9658], ["Ti", 0.529, 0.2532, 0.9287], ["O", 0.8242, 0.6873, 0.9147], ["Ti", 0.62, 0.463, 0.4003], ["Ti", 0.5749, 0.4578, 0.6957], ["N", 0.4812, 0.7303, 0.5835], ["Ti", 0.9162, 0.6986, 0.7503], ["O", 0.7147, 0.3454, 0.6499], ["O", 0.4733, 0.9365, 0.9621], ["O", 0.5028, 0.1241, 0.3176], ["O", 0.6333, 0.3033, 0.0449], ["Ti", 0.9135, 0.8036, 0.9961], ["O", 0.4387, 0.4023, 0.9841], ["N", 0.5261, 0.4084, 0.2645], ["Ti", 0.3558, 0.0253, 0.8672], ["N", 0.2305, 0.1558, 0.866], ["Ti", 0.3746, 0.8832, 0.6061], ["O", 0.839, 0.3057, 0.1587], ["O", 0.4994, 0.6149, 0.1057], ["O", 0.6501, 0.8712, 0.5215], ["O", 0.8169, 0.7682, 0.153], ["O", 0.8771, 0.5445, 0.2728], ["Ti", 0.9824, 0.1726, 0.6971], ["Ti", 0.1299, 0.0448, 0.4841], ["Ti", 0.8189, 0.9081, 0.5284], ["Ti", 0.5576, 0.4491, 0.1031], ["O", 0.3998, 0.6933, 0.3312], ["Sm", 0.8107, 0.1913, 0.0035], ["O", 0.0804, 0.3857, 0.239], ["O", 0.054, 0.0051, 0.7485], ["N", 0.6638, 0.6309, 0.3656], ["O", 0.2913, 0.765, 0.7137], ["Ti", 0.5817, 0.0286, 0.4378], ["Ti", 0.8493, 0.5163, 0.9548], ["O", 0.1134, 0.1656, 0.5828], ["Ti", 0.1229, 0.525, 0.0934], ["N", 0.1174, 0.1629, 0.0761], ["N", 0.196, 0.4106, 0.9874]]}, "structure_after_r2scan": {"lattice_angstrom": [[11.199, 0.234, -0.029], [0.234, 10.879, 0.211], [-0.029, 0.211, 11.149]], "sites_fractional": [["O", 0.6818, 0.5781, 0.7154], ["O", 0.0587, 0.7308, 0.6418], ["O", 0.228, 0.5313, 0.7553], ["O", 0.2436, 0.5766, 0.2249], ["N", 0.5367, 0.3034, 0.767], ["N", 0.325, 0.2316, 0.1812], ["Ti", 0.6577, 0.7571, 0.6848], ["Ti", 0.03, 0.7862, 0.476], ["Ti", 0.8016, 0.2229, 0.4728], ["O", 0.3071, 0.8318, 0.1347], ["Ti", 0.3548, 0.6206, 0.651], ["O", 0.6237, 0.8309, 0.8182], ["N", 0.2322, 0.9129, 0.8924], ["Ti", 0.7132, 0.6336, 0.1885], ["Ti", 0.4177, 0.2823, 0.3029], ["O", 0.9026, 0.0672, 0.1801], ["Ti", 0.6491, 0.1879, 0.7025], ["O", 0.0611, 0.9246, 0.058], ["N", 0.041, 0.7833, 0.8701], ["O", 0.4171, 0.153, 0.9865], ["Ti", 0.0608, 0.0415, 0.1797], ["Ti", 0.6461, 0.9539, 0.9374], ["Ti", 0.5214, 0.7668, 0.4146], ["O", 0.1644, 0.813, 0.385], ["N", 0.6506, 0.113, 0.8654], ["N", 0.8666, 0.5427, 0.5551], ["Ti", 0.1791, 0.2518, 0.2746], ["O", 0.2809, 0.3036, 0.3903], ["O", 0.516, 0.461, 0.5322], ["N", 0.2894, 0.6449, 0.9988], ["Sm", 0.0846, 0.5036, 0.6086], ["O", 0.795, 0.3781, 0.8658], ["O", 0.5776, 0.8952, 0.3055], ["N", 0.8646, 0.8029, 0.4222], ["Ti", 0.3738, 0.6744, 0.159], ["N", 0.9646, 0.329, 0.664], ["Ti", 0.8383, 0.4335, 0.6903], ["N", 0.0461, 0.6201, 0.4161], ["O", 0.7153, 0.5202, 0.0632], ["Sm", 0.4531, 0.0096, 0.1652], ["N", 0.7353, 0.3568, 0.3811], ["O", 0.5676, 0.1293, 0.5789], ["O", 0.9434, 0.5389, 0.7844], ["Ti", 0.8544, 0.6239, 0.4139], ["Ti", 0.1056, 0.0603, 0.9158], ["Ti", 0.1861, 0.7871, 0.0145], ["Sm", 0.7694, 0.9369, 0.2488], ["N", 0.8194, 0.8129, 0.6796], ["O", 0.9637, 0.16, 0.8685], ["N", 0.745, 0.0615, 0.421], ["Ti", 0.3118, 0.5117, 0.9002], ["O", 0.4298, 0.9319, 0.4639], ["Ti", 0.146, 0.8573, 0.7506], ["Ti", 0.2514, 0.2439, 0.0143], ["O", 0.9874, 0.9627, 0.5141], ["O", 0.8237, 0.1169, 0.6376], ["O", 0.9737, 0.4841, 0.0309], ["O", 0.062, 0.6933, 0.0919], ["N", 0.1436, 0.0881, 0.3219], ["O", 0.6468, 0.0182, 0.0973], ["O", 0.9385, 0.2444, 0.3957], ["O", 0.2197, 0.9318, 0.5895], ["Ti", 0.2061, 0.647, 0.3731], ["Ti", 0.8932, 0.3708, 0.2771], ["O", 0.2663, 0.576, 0.5171], ["O", 0.4486, 0.5364, 0.7688], ["O", 0.4225, 0.9937, 0.7256], ["O", 0.8226, 0.9326, 0.9685], ["Ti", 0.5378, 0.2472, 0.9269], ["O", 0.8382, 0.689, 0.9166], ["Ti", 0.6064, 0.4684, 0.3923], ["Ti", 0.5725, 0.4549, 0.6859], ["N", 0.4825, 0.7265, 0.586], ["Ti", 0.9317, 0.7101, 0.765], ["O", 0.7143, 0.3335, 0.6286], ["O", 0.4783, 0.9326, 0.972], ["O", 0.5069, 0.1367, 0.3272], ["O", 0.6344, 0.2918, 0.0507], ["Ti", 0.9248, 0.7988, 0.0034], ["O", 0.4498, 0.4138, 0.9789], ["N", 0.515, 0.4202, 0.2545], ["Ti", 0.3628, 0.019, 0.8723], ["N", 0.2307, 0.1533, 0.8711], ["Ti", 0.3821, 0.8845, 0.6143], ["O", 0.8504, 0.3101, 0.1487], ["O", 0.5334, 0.6366, 0.1276], ["O", 0.6486, 0.8776, 0.5409], ["O", 0.7991, 0.7605, 0.1437], ["O", 0.8523, 0.5447, 0.2593], ["Ti", 0.9755, 0.163, 0.6976], ["Ti", 0.1272, 0.043, 0.4899], ["Ti", 0.815, 0.9257, 0.5416], ["Ti", 0.5634, 0.4441, 0.0936], ["O", 0.3994, 0.7043, 0.3324], ["Sm", 0.8165, 0.1746, 0.0086], ["O", 0.0751, 0.3933, 0.233], ["O", 0.0629, 0.004, 0.7521], ["N", 0.6579, 0.6365, 0.3604], ["O", 0.296, 0.761, 0.7145], ["Ti", 0.5798, 0.033, 0.4493], ["Ti", 0.8462, 0.5095, 0.9421], ["O", 0.1067, 0.1669, 0.5804], ["Ti", 0.1182, 0.5137, 0.1043], ["N", 0.1175, 0.1632, 0.0797], ["N", 0.2059, 0.4144, 0.9965]]}, "run_times": ["r²SCAN and HSE06 on the channel in our DFT code, 2 runs (3 to 12 atoms): 8 to 30 s each on 16 vCPUs (AMD EPYC, Intel Xeon).", "melt and quench of the film with PET-MAD, 16 runs (122 atoms): 1,576 to 4,232 s each on 4 vCPUs (AMD EPYC).", "relaxation of the sheet on the film with PET-MAD and D3, 16 runs (158 atoms): 434 to 843 s each on 4 vCPUs (AMD EPYC).", "r²SCAN+rVV10 relaxation of the stack in our DFT code, 16 runs (158 atoms): 72 to 212 s each on 16 vCPUs (AMD EPYC, Intel Xeon).", "melt, quench and vibrations of the glass with PET-MAD, on its energy's gradient, 6 runs (105 atoms): 2,290 to 3,700 s each on 4 vCPUs (AMD EPYC, Intel Xeon).", "r²SCAN relaxation of the glass in our DFT code, 6 runs (105 atoms): 213 to 649 s each on 16 vCPUs (AMD EPYC, Intel Xeon).", "levels of the glass in our DFT code, once with HSE06 and twice with dielectric-dependent PBE0, 6 runs (105 atoms): 326 to 633 s each on 16 vCPUs (AMD EPYC, Intel Xeon)."]}